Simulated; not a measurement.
{"formula": "Sc8MgC5", "space_group": "C2/m", "property": "plasma frequency and Fermi velocity", "method": {"name": "r²SCAN", "program": "The DFT code and BoltzTraP2 26.3.1", "known_error": "In our tests on 28 metals, its plasma frequencies missed the measured ones by 13% in the median and were mostly too high, most of all in the magnets Fe and FeSn, at 1.7 and 2.6 times the measured."}, "notes": ["BoltzTraP2 interpolated the bands from 6090 irreducible k-points. The sums over the Fermi surface are at 300 K, without spin–orbit coupling. The plasma frequency is Drude's, unscreened. All electrons are taken to have one mean free path λ, which isn't calculated. Correlations that make electrons heavier are left out."], "structure": {"cell": {"a": 17.101, "b": 3.35, "c": 8.46, "beta": 103.5}, "sites": [["Sc", "4i", 0.0771, 0, 0.6406], ["Sc", "4i", 0.2668, 0, 0.351], ["Sc", "4i", 0.3257, 0, 0.0188], ["Sc", "4i", 0.4096, 0, 0.6611], ["Mg", "2a", 0, 0, 0], ["C", "2d", 0, 0.5, 0.5], ["C", "4i", 0.1614, 0, 0.4689], ["C", "4i", 0.2056, 0, 0.8329]], "relaxed_in": "r²SCAN", "starting_structure": "a calculated one from the Alexandria database"}, "values": {"plasma_frequency_eV": 1.32, "rms_fermi_velocity_1e5_m_per_s": 1.63, "resistivity_times_mean_free_path_1e-16_ohm_m2": 57.6, "lowest_plasma_frequency_eV": 0.78, "highest_plasma_frequency_eV": 1.76, "resistivity_times_mean_free_path_along_best_axis_1e-16_ohm_m2": 37.2, "resistivity_times_mean_free_path_along_worst_axis_1e-16_ohm_m2": 124}, "ground_state": {"method": "r²SCAN", "program": "dft", "energy_above_hull_meV_per_atom": 26, "magnetic_order": "none"}, "notes_on_the_results": {"notes": ["The plasma frequency is 1.76 eV along b, 1.22 along c and 0.78 normal to the bc plane, with a root mean square of 1.32. On their own k-mesh, these sums have 0.42 states per eV and atom at the Fermi level.", "The resistivity times λ is 37.2 × 10⁻¹⁶ Ω m² along b, 58.4 along c and 124 normal to the bc plane, with a harmonic mean of 57.6."]}, "run_times": {"this_property": ["r²SCAN single point with band energies, 13 runs (14 atoms, 192 k-points): from 12 s (bands at 104 k-points) to 48 s (bands at 1,523 k-points) on 16 vCPUs (AMD EPYC), summing to 6.1 min.", "BoltzTraP2, band interpolation and Boltzmann transport, 4 runs (14 atoms, 6 bands): from 4 s (104 irreducible k-points) to 21 s (1,968 irreducible k-points) on 4 vCPUs (AMD EPYC), summing to 34 s.", "BoltzTraP2, band interpolation and Boltzmann transport (14 atoms, 6 bands, 6,090 irreducible k-points): 94 s on 32 vCPUs (AMD EPYC).", "Together these used 2.5 vCPU-hours."]}}